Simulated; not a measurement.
{"film": "amorphous In–Ga–Zn oxide (In:Ga:Zn = 1:2:1)", "defect": "one added F", "series": "Added F atoms in amorphous In–Ga–Zn oxide (In:Ga:Zn = 1:2:1), from site to site", "method": "Plane-wave PAW DFT in our DFT code, at the one k-point (¼, ¼, ¼) and at the film's own fixed lattice. r²SCAN found the structures, with the middle of a smooth cutoff at 330 eV in the searches and then at 540 eV. HSE06, DD-PBE0 and HISS are single points at those structures, at 510 eV. DD-PBE0 has 1/ε∞ = 0.287 of exact exchange, by the film's calculated ε∞, and HISS is a double range-separated hybrid. An even number of electrons was relaxed without spin, and then tested for a lower magnetic state in r²SCAN, but not in the hybrids. \"HSE06, relaxed\" is no single point, but has each structure converged again in HSE06. At each charge DFT relaxed starting structures about the site. Where a first round of those gave a form of the wanted sort, with an even number of electrons, a learned potential proposed more. The lowest form of that sort was taken, which needn't be the lowest in the cell. Where hops were searched, it then settled, step by step, into any lower minimum that it reaches with its charge kept, either over less than 0.2 eV or, if that minimum is no hop away, by a way no higher than its lowest hop. The film wasn't annealed about it. Only the ion F⁻ was searched, between the film's atoms or in the place of an O that it pushes out. The first starts lay within about 3.5 Å of the chosen O, and were followed wherever they relaxed to. A formation energy has the Fermi level at the same method's conduction edge, counts F from ½F₂ at rest, and has Kumagai and Oba's correction for a charge's images. The edges are from a 2×2×2 mesh through Γ. Electrons that spread over more than a quarter of the atoms are the band's, and give no value. Atoms' charges and spins, lengths and harmonic wavenumbers are r²SCAN's, the last with all but the defect's own atoms held. A free energy adds the ideal gases, those atoms' modes and an O₂'s spin states, less the chosen O's three modes for each O of the film that those atoms include or replace, and no other change in the film's vibrations or edges. To see whether the glass itself had relaxed, each of r²SCAN's forms was undone and relaxed, which can miss a gain. A form one hop away wasn't, and may include one. It's the end of a hop that was recorded, and others may end lower. In, Ga and Zn count as bonded to O, F or N within 2.65, 2.35 and 2.5 Å, and to Cl within 0.35 more. Two anions are bonded within 2.1 Å, or 2.3 with Cl. A metal's count of O leaves out an added O₂. Its bond to O is broken or made if it passes that length by 0.15 Å on both sides. Coordinates are in Å from the middle of the defect's anions, or from the O that has most of a lone hole, as are a form's distances to the chosen site and to other forms. The film's change leaves out any atom that is added or taken out, with its bonds.", "film's_making": "The film is modelled by 8 cubic, periodic and stoichiometric cells of 171 atoms, with no surface and no hydrogen of their own. A learned potential cooled each from a melt, at 10 K/ps from 1,900 to 700 K, at no pressure. r²SCAN relaxed the cells to zero pressure, though a cube keeps a shear stress of about 1 GPa, and aged them: it put a vacancy (neutral, and +2) or a proton at each O, or a hydride beside each metal atom, relaxed, undid that and relaxed again, and kept any form that was over 0.04 eV lower with no O–O or metal–metal bond. A wider search can still find lower ones. A sputtered or ALD film isn't made so, and its structure may differ.", "known_errors": "At 30 sites of ten such defects in three compositions, r²SCAN's search was repeated with up to twice the starts and other random shakes. Of their 55 forms, 51 kept their energy within 0.05 eV. The other four differed by 0.3 to 0.5 eV (20 to 35% of r²SCAN's mean gap), two each way, so a search can miss a lower form. In cells four times as large, relaxed again in r²SCAN at the lower cutoff and with no new search, 55 formation energies moved by 0.13 eV, and 39 levels by 0.12 (root mean squares; both about 9% of that gap). Those of charged added O, of two holes and of two trapped electrons moved by up to 0.5. At the same structures, 16 r²SCAN levels differed in VASP by 0.04 eV, and 47 formation energies by 0.08 (root mean squares; 3 and 6% of that gap).", "lab_check": "No energy or level of this defect in an amorphous film was compared with a measurement, so those and their trends with composition are unchecked. In crystals, the enthalpies of making ZnF₂ and GaF₃ from their metals' oxides and F₂, with O₂ given off, were compared with measured ones, at 298 K and with r²SCAN's harmonic modes. HSE06's were 2.5% off (0.05 eV for each F; a root mean square), within our bar of 0.2 eV, r²SCAN's and DD-PBE0's 3%, and HISS's 6%. HSE06's gap of amorphous InGaZnO₄ is 21% under measured ones, and DD-PBE0's and HISS's are 8 to 9% over.", "cell": {"atoms": "In18 Ga36 Zn18 O99", "side_Å": 12.93, "film's_density_g/cm³": 5.66}, "site": "cell 8, site 113, an O that was chosen at random, apart from its cell's others", "cell's_gap_eV": {"r²SCAN": 1.71, "HSE06": 2.87, "DD-PBE0": 3.94, "HISS": 3.82, "HSE06, relaxed": 2.92}, "calculated_static_permittivity_in_the_correction": 12.2, "charges": [{"charge": "−1", "starting_structures": "54", "it_is": "a fluoride ion", "its_anions": [{"atom": "F", "its_metals_(and_how_many_O_each_has)": "Ga at 1.81 Å (3 O)", "Bader_charge_e": -0.77}], "from_the_chosen_site_Å": 6.83, "film's_change": {"furthest_move": "O by 2.00 Å", "move_over_0.5_Å": "2 O and 1 Zn", "bonds_broken": "2 Ga–O and 1 Zn–O", "bonds_made": "1 In–O, 1 Ga–O and 1 Zn–O"}, "atoms_within_3.5_Å_xyz": "F 0.00 0.00 0.00; Ga -1.43 1.00 0.48; Ga 0.39 -2.35 -0.61; Ga 0.43 0.32 -2.51; O 1.28 -1.23 -2.02; O -1.42 -2.08 -1.00; O -1.39 0.72 -2.44; O -2.97 0.09 -0.10; O 1.18 1.90 -1.95; O 1.97 -2.20 0.46; O -1.44 2.64 -0.33; O -0.31 -1.44 2.68; O -1.55 1.34 2.29; O 0.96 2.76 1.05; Zn -2.57 -0.86 -2.10; Ga 1.19 -2.41 2.15", "its_own_atoms'_wavenumbers_cm⁻¹": [508, 216, 172], "formation_energy_eV": {"r²SCAN": -3.32, "HSE06": -3.32, "DD-PBE0": -3.83, "HISS": -4.03, "HSE06, relaxed": -3.34}, "of_which_the_images'_correction_in_r²SCAN_eV": 0.09, "to_add_for_a_free_energy_eV": {"against": "1 bar of F₂", "100 °C": 0.32}}], "note_on_the_runs": "A run of rough relaxations has up to four, with the time of all and the steps of the longest.", "run_times": ["rough r²SCAN relaxations of a search, in our DFT code, 16 runs (171 to 172 atoms): 96 to 1,776 s each on 4 vCPUs (AMD EPYC, Intel Xeon).", "relaxations with a learned potential, and not DFT (172 atoms): 6 s on one shared H100.", "r²SCAN relaxation and single point, in our DFT code, 2 runs (171 to 172 atoms): 171 to 532 s each on 8 vCPUs (AMD EPYC, Intel Xeon).", "single points in HSE06, DD-PBE0, HISS, with the search for lower states, in our DFT code (172 atoms): 41 s on one H100.", "HSE06 relaxation and single point, in our DFT code (172 atoms): 25 s on one H100.", "r²SCAN force constants by finite differences, in our DFT code, 2 runs (171 to 172 atoms): 201 to 266 s each on 8 vCPUs (AMD EPYC).", "the molecule F₂ in each method, with its modes, in our DFT code (2 atoms): 127 s on 8 vCPUs (AMD EPYC).", "rough r²SCAN relaxations of a search, in our DFT code (171 atoms): 32 s on 8 vCPUs (AMD EPYC).", "single points in HSE06, DD-PBE0, HISS, with the search for lower states, in our DFT code (171 atoms): 49 s on one H200.", "HSE06 relaxation and single point, in our DFT code (171 atoms): 24 s on one H200.", "single points in r²SCAN, HSE06, DD-PBE0, HISS, with the search for lower states, in our DFT code (171 atoms): 123 s on one H200.", "single points in HSE06, with the search for lower states, in our DFT code (171 atoms): 39 s on one H200."]}